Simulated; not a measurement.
{"material": "amorphous Ge₄₄As₆Te₅₀", "nominal_atomic_percent": {"As": 6.0, "Ge": 44.0, "Te": 50.0}, "how_its_cells_were_made": "A learned potential (a NEP) cooled 6 melts of about 100 atoms (starting temperature 1200 K) at 0.7 K/ps, under 0.3 GPa, and another, PET-MAD, annealed them. VASP, in r²SCAN+rVV10 without spin, then relaxed each glass's atoms and volume at 0 K. The melts were cooled under a load, which was chosen to bring six trial glasses near their measured densities. So fast a quench leaves more disorder than a real glass has, and the composition may really crystallise or unmix.", "cell": "Number 5 of 6. One cell's values scatter about the glass's.", "atoms_in_the_cell": {"As": 6, "Ge": 44, "Te": 50}, "structure": {"method": "A learned potential's quench, last relaxed in r²SCAN+rVV10 by our DFT code.", "cubic_cell_side_angstrom": 14.366, "positions_angstrom": {"As": [[1.6, 1.43, 8.54], [9.63, 11.26, 0.79], [1.85, 3.49, 7.22], [0.08, 6.77, 9.25], [7.77, 0.96, 8.89], [7.96, 12.68, 13.96]], "Ge": [[3.5, 1.98, 10.16], [8.06, 7.6, 8.28], [8.55, 0.62, 0.45], [7.28, 2.56, 13.59], [11.58, 12.29, 14.11], [13.76, 2.26, 9.28], [13.12, 6.1, 3.69], [3.6, 11.29, 7.12], [9.02, 12.81, 11.65], [0.43, 2.62, 5.34], [5.15, 4.27, 4.62], [11.43, 1.15, 6.66], [1.05, 9.26, 4.81], [10.16, 6.24, 0.75], [8.08, 13.15, 7.76], [14.17, 12.99, 3.21], [13.27, 3.64, 3.16], [3.76, 8.75, 10.63], [8.3, 6.15, 12.66], [4.05, 0.28, 1.77], [3.19, 11.21, 10.88], [9.33, 5.05, 4.67], [4.55, 9.99, 4.09], [10.12, 4.24, 9.49], [4.94, 5.58, 8.5], [13.77, 6.21, 14.0], [6.83, 8.75, 4.37], [0.13, 2.39, 13.46], [1.91, 8.32, 8.86], [5.67, 9.54, 0.83], [9.65, 0.57, 10.46], [9.44, 9.13, 9.87], [12.66, 9.54, 1.9], [1.02, 5.87, 11.41], [4.03, 14.33, 13.58], [11.47, 8.54, 6.2], [13.09, 8.52, 10.26], [6.06, 6.15, 1.95], [2.69, 13.01, 5.46], [6.47, 2.63, 3.09], [14.14, 9.8, 12.27], [11.88, 14.28, 2.82], [1.25, 3.53, 2.18], [5.51, 8.71, 12.79]], "Te": [[0.18, 7.54, 1.96], [1.97, 0.82, 12.06], [11.14, 7.01, 11.23], [6.52, 12.42, 5.74], [12.11, 4.28, 0.63], [2.67, 4.94, 3.93], [10.3, 6.36, 7.39], [7.6, 11.45, 9.8], [13.02, 3.72, 7.22], [8.26, 4.3, 2.08], [6.9, 6.24, 5.53], [10.39, 12.92, 6.6], [13.05, 10.62, 4.4], [9.74, 2.66, 11.95], [10.69, 7.14, 3.38], [13.99, 7.05, 5.95], [7.83, 8.23, 1.9], [0.63, 11.69, 10.68], [14.01, 11.56, 0.49], [12.08, 0.18, 9.37], [2.33, 11.79, 3.17], [0.21, 14.23, 5.76], [10.9, 2.19, 3.9], [1.4, 0.91, 1.86], [4.83, 2.78, 1.07], [5.7, 6.07, 13.54], [3.79, 8.27, 2.11], [1.71, 4.55, 14.14], [8.66, 9.9, 5.83], [10.01, 12.33, 3.18], [5.3, 9.15, 7.78], [11.34, 11.6, 11.63], [11.49, 8.3, 13.83], [4.73, 0.27, 5.31], [3.76, 11.74, 13.37], [13.39, 3.82, 11.33], [4.02, 12.98, 9.14], [8.16, 8.89, 12.45], [1.96, 8.39, 12.78], [4.63, 3.25, 7.1], [1.04, 10.39, 7.34], [7.95, 0.34, 3.03], [5.98, 11.64, 2.33], [3.37, 7.3, 6.85], [6.08, 0.69, 12.05], [7.65, 5.37, 10.05], [3.39, 4.72, 10.61], [11.38, 0.54, 0.25], [11.93, 10.06, 8.44], [9.09, 2.57, 7.31]]}}, "density": {"method": "The volume that VASP's r²SCAN+rVV10 gave after the learned potential's quench.", "known_error": "It was about 4% under the measured density in 32 chalcogenide glasses and films.", "g_per_cm3": 5.62}, "thermal_conductivity": {"method": "Calculated by the harmonic theory of Allen and Feldman, in r²SCAN+rVV10 without spin, by our plane-wave PAW DFT code. That relaxed the cell's atoms again at its volume, to 0.003 eV/Å, and found its force constants by perturbation theory, at 300 eV and Γ. They were interpolated to 4×4×4 wavevectors. The long-ranged forces of the Born charges are left out in this cell, where the filled and empty levels at that k-point, which may be a defect's, lie within 0.5 eV, and the levels there are smeared by 0.05 eV. A mode's diffusivity sums its couplings to the others by the heat flux, and we gave that sum's delta function a Gaussian's standard deviation of 0.33 meV, which is four spacings of the lower half of the modes. The modes have Bose–Einstein statistics, and the structure is frozen at every temperature. Anharmonicity, the long free paths of sound waves, any electrons' heat and a film's interfaces are left out.", "known_error": "It usually reads low, and it failed its check on changes. For about 35 chalcogenide glasses and films at room temperature, it gave a median of about 0.75 of the measured value, and 0.6 to 1.15 for eight in ten. Most bulk selenides read about 0.7, as did Ge₂Sb₂Te₅, the best-measured film, while one laboratory's films and two Te-rich glasses mostly read high. It followed the changes among bulk Ge–Ga–Se glasses, but among like tellurides it did worse than assuming none. Other temperatures are unchecked, and many such glasses soften or crystallise below 600 K.", "at_300_k_w_per_m_k": 0.186, "along_x_y_and_z_at_300_k_w_per_m_k": [0.183, 0.181, 0.193], "by_temperature_w_per_m_k": {"100 K": 0.172, "150 K": 0.181, "200 K": 0.184, "250 K": 0.185, "300 K": 0.186, "400 K": 0.187, "500 K": 0.187, "600 K": 0.188}}, "run_times": ["r²SCAN+rVV10 relaxation, perturbation theory and Allen–Feldman sums in our DFT code (100 atoms): 663 s on 16 vCPUs (AMD EPYC)."]}